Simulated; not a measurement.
{"formula": "La2SiO5", "space_group": "C2/c", "property": "infrared spectrum", "method": {"name": "r²SCAN, from the harmonic vibrations at Γ and the Born charges", "program": "dft", "known_error": "In our tests of r²SCAN on 200 measured infrared and Raman lines of 41 crystals, half of the frequencies were within 1.6% and nine in ten within 7%, soft ones worst, but no intensity was compared with a measurement."}, "notes": ["By symmetry, the optical modes are 24Ag + 24Bg, seen in Raman spectra alone; and 23Au + 22Bu, seen in infrared spectra alone.", "Only a few kinds of bond are examined in naming a mode's motion, so it may also stretch others.", "The lines are at their harmonic, transverse frequencies. Stability away from Γ wasn't calculated. Intensities are areas, averaged over directions and for a mole of the formula as it's written. A relative one has the largest as 100, and is null where symmetry forbids the line. Brackets give the direction of the field that is absorbed. Only the main shares of the kinetic energy are given.", "The remaining notes are on the crystal's structure and ground state.", "The gap in r²SCAN is typically 20 to 30% too narrow, by our tests."], "caution": "The crystal's structure or ground state is in some doubt; see the notes after the results.", "values": {"infrared_active_lines": 45, "strongest_line_cm-1": 944, "its_intensity_km_per_mol": 1012, "total_intensity_km_per_mol": 6822, "highest_polar_longitudinal_frequency_cm-1": 1019, "lines": [{"frequency_cm-1": 25, "symmetry": "Bu (⊥ b)", "relative_intensity": 1, "raman_active": false, "kinetic_energy": "La 69%, O 28%"}, {"frequency_cm-1": 65, "symmetry": "Bg", "relative_intensity": null, "raman_active": true, "kinetic_energy": "La 88%"}, {"frequency_cm-1": 68, "symmetry": "Au (∥ b)", "relative_intensity": 0, "raman_active": false, "kinetic_energy": "La 79%, O 20%"}, {"frequency_cm-1": 72, "symmetry": "Ag", "relative_intensity": null, "raman_active": true, "kinetic_energy": "La 81%, O 16%"}, {"frequency_cm-1": 75, "symmetry": "Bg", "relative_intensity": null, "raman_active": true, "kinetic_energy": "La 79%, O 19%"}, {"frequency_cm-1": 84, "symmetry": "Au (∥ b)", "relative_intensity": 0, "raman_active": false, "kinetic_energy": "La 85%"}, {"frequency_cm-1": 85, "symmetry": "Bu (⊥ b)", "relative_intensity": 1, "raman_active": false, "kinetic_energy": "La 91%"}, {"frequency_cm-1": 93, "symmetry": "Ag", "relative_intensity": null, "raman_active": true, "kinetic_energy": "La 69%, O 24%"}, {"frequency_cm-1": 107, "symmetry": "Bg", "relative_intensity": null, "raman_active": true, "kinetic_energy": "La 76%, O 24%"}, {"frequency_cm-1": 110, "symmetry": "Ag", "relative_intensity": null, "raman_active": true, "kinetic_energy": "O 46%, La 42%"}, {"frequency_cm-1": 113, "symmetry": "Au (∥ b)", "relative_intensity": 0, "raman_active": false, "kinetic_energy": "La 88%"}, {"frequency_cm-1": 116, "symmetry": "Bu (⊥ b)", "relative_intensity": 3, "raman_active": false, "kinetic_energy": "La 55%, O 42%"}, {"frequency_cm-1": 125, "symmetry": "Bg", "relative_intensity": null, "raman_active": true, "kinetic_energy": "La 60%, O 30%"}, {"frequency_cm-1": 132, "symmetry": "Bu (⊥ b)", "relative_intensity": 3, "raman_active": false, "kinetic_energy": "O 47%, La 44%"}, {"frequency_cm-1": 133, "symmetry": "Ag", "relative_intensity": null, "raman_active": true, "kinetic_energy": "La 83%"}, {"frequency_cm-1": 135, "symmetry": "Bg", "relative_intensity": null, "raman_active": true, "kinetic_energy": "La 53%, O 43%"}, {"frequency_cm-1": 141, "symmetry": "Ag", "relative_intensity": null, "raman_active": true, "kinetic_energy": "La 90%"}, {"frequency_cm-1": 143, "symmetry": "Au (∥ b)", "relative_intensity": 16, "raman_active": false, "kinetic_energy": "O 48%, La 41%"}, {"frequency_cm-1": 148, "symmetry": "Bg", "relative_intensity": null, "raman_active": true, "kinetic_energy": "La 84%"}, {"frequency_cm-1": 148, "symmetry": "Ag", "relative_intensity": null, "raman_active": true, "kinetic_energy": "La 67%, O 27%"}, {"frequency_cm-1": 168, "symmetry": "Bg", "relative_intensity": null, "raman_active": true, "kinetic_energy": "O 72%, La 21%"}, {"frequency_cm-1": 169, "symmetry": "Au (∥ b)", "relative_intensity": 10, "raman_active": false, "kinetic_energy": "La 66%, O 27%"}, {"frequency_cm-1": 174, "symmetry": "Au (∥ b)", "relative_intensity": 2, "raman_active": false, "kinetic_energy": "O 71%, La 25%"}, {"frequency_cm-1": 175, "symmetry": "Ag", "relative_intensity": null, "raman_active": true, "kinetic_energy": "O 69%, La 28%", "motion": "turns SiO₄ groups"}, {"frequency_cm-1": 176, "symmetry": "Bu (⊥ b)", "relative_intensity": 0, "raman_active": false, "kinetic_energy": "La 64%, O 35%"}, {"frequency_cm-1": 179, "symmetry": "Bu (⊥ b)", "relative_intensity": 14, "raman_active": false, "kinetic_energy": "O 54%, La 39%"}, {"frequency_cm-1": 182, "symmetry": "Bg", "relative_intensity": null, "raman_active": true, "kinetic_energy": "O 62%, La 32%"}, {"frequency_cm-1": 185, "symmetry": "Au (∥ b)", "relative_intensity": 0, "raman_active": false, "kinetic_energy": "O 56%, La 35%"}, {"frequency_cm-1": 190, "symmetry": "Ag", "relative_intensity": null, "raman_active": true, "kinetic_energy": "La 50%, O 43%"}, {"frequency_cm-1": 201, "symmetry": "Bu (⊥ b)", "relative_intensity": 53, "raman_active": false, "kinetic_energy": "O 61%, La 21%, Si 17%", "motion": "shifts SiO₄ groups"}, {"frequency_cm-1": 202, "symmetry": "Au (∥ b)", "relative_intensity": 22, "raman_active": false, "kinetic_energy": "O 52%, La 32%, Si 16%", "motion": "shifts SiO₄ groups"}, {"frequency_cm-1": 206, "symmetry": "Bg", "relative_intensity": null, "raman_active": true, "kinetic_energy": "La 59%, O 41%"}, {"frequency_cm-1": 208, "symmetry": "Ag", "relative_intensity": null, "raman_active": true, "kinetic_energy": "O 73%", "motion": "stretches La–O"}, {"frequency_cm-1": 211, "symmetry": "Bu (⊥ b)", "relative_intensity": 15, "raman_active": false, "kinetic_energy": "O 73%, La 24%"}, {"frequency_cm-1": 219, "symmetry": "Au (∥ b)", "relative_intensity": 1, "raman_active": false, "kinetic_energy": "O 45%, La 40%"}, {"frequency_cm-1": 229, "symmetry": "Bg", "relative_intensity": null, "raman_active": true, "kinetic_energy": "O 76%, Si 16%", "motion": "shifts SiO₄ groups"}, {"frequency_cm-1": 229, "symmetry": "Ag", "relative_intensity": null, "raman_active": true, "kinetic_energy": "O 48%, La 44%"}, {"frequency_cm-1": 230, "symmetry": "Bu (⊥ b)", "relative_intensity": 16, "raman_active": false, "kinetic_energy": "O 71%, La 16%", "motion": "stretches La–O"}, {"frequency_cm-1": 234, "symmetry": "Bg", "relative_intensity": null, "raman_active": true, "kinetic_energy": "O 65%, Si 27%", "motion": "shifts SiO₄ groups"}, {"frequency_cm-1": 240, "symmetry": "Bu (⊥ b)", "relative_intensity": 20, "raman_active": false, "kinetic_energy": "O 72%, La 21%", "motion": "stretches La–O"}, {"frequency_cm-1": 245, "symmetry": "Ag", "relative_intensity": null, "raman_active": true, "kinetic_energy": "O 71%, La 16%", "motion": "stretches La–O"}, {"frequency_cm-1": 247, "symmetry": "Au (∥ b)", "relative_intensity": 7, "raman_active": false, "kinetic_energy": "O 77%, La 15%", "motion": "stretches La–O"}, {"frequency_cm-1": 247, "symmetry": "Bg", "relative_intensity": null, "raman_active": true, "kinetic_energy": "O 74%, La 16%", "motion": "stretches La–O"}, {"frequency_cm-1": 260, "symmetry": "Ag", "relative_intensity": null, "raman_active": true, "kinetic_energy": "O 83%", "motion": "turns SiO₄ groups"}, {"frequency_cm-1": 264, "symmetry": "Bu (⊥ b)", "relative_intensity": 39, "raman_active": false, "kinetic_energy": "O 97%", "motion": "stretches La–O"}, {"frequency_cm-1": 265, "symmetry": "Au (∥ b)", "relative_intensity": 17, "raman_active": false, "kinetic_energy": "O 88%", "motion": "turns SiO₄ groups"}, {"frequency_cm-1": 297, "symmetry": "Bg", "relative_intensity": null, "raman_active": true, "kinetic_energy": "O 97%", "motion": "stretches La–O"}, {"frequency_cm-1": 306, "symmetry": "Au (∥ b)", "relative_intensity": 18, "raman_active": false, "kinetic_energy": "O 97%", "motion": "stretches La–O"}, {"frequency_cm-1": 307, "symmetry": "Ag", "relative_intensity": null, "raman_active": true, "kinetic_energy": "O 97%", "motion": "stretches La–O"}, {"frequency_cm-1": 325, "symmetry": "Bu (⊥ b)", "relative_intensity": 12, "raman_active": false, "kinetic_energy": "O 97%", "motion": "stretches La–O"}, {"frequency_cm-1": 329, "symmetry": "Ag", "relative_intensity": null, "raman_active": true, "kinetic_energy": "O 99%", "motion": "stretches La–O"}, {"frequency_cm-1": 333, "symmetry": "Au (∥ b)", "relative_intensity": 3, "raman_active": false, "kinetic_energy": "O 97%", "motion": "stretches La–O"}, {"frequency_cm-1": 337, "symmetry": "Bg", "relative_intensity": null, "raman_active": true, "kinetic_energy": "O 92%", "motion": "stretches La–O"}, {"frequency_cm-1": 357, "symmetry": "Bu (⊥ b)", "relative_intensity": 17, "raman_active": false, "kinetic_energy": "O 97%", "motion": "bends SiO₄ groups"}, {"frequency_cm-1": 366, "symmetry": "Ag", "relative_intensity": null, "raman_active": true, "kinetic_energy": "O 98%", "motion": "bends SiO₄ groups"}, {"frequency_cm-1": 366, "symmetry": "Bg", "relative_intensity": null, "raman_active": true, "kinetic_energy": "O 99%", "motion": "bends SiO₄ groups"}, {"frequency_cm-1": 374, "symmetry": "Au (∥ b)", "relative_intensity": 0, "raman_active": false, "kinetic_energy": "O 98%", "motion": "bends SiO₄ groups"}, {"frequency_cm-1": 384, "symmetry": "Ag", "relative_intensity": null, "raman_active": true, "kinetic_energy": "O 96%", "motion": "bends SiO₄ groups"}, {"frequency_cm-1": 395, "symmetry": "Bg", "relative_intensity": null, "raman_active": true, "kinetic_energy": "O 88%", "motion": "stretches La–O"}, {"frequency_cm-1": 421, "symmetry": "Au (∥ b)", "relative_intensity": 2, "raman_active": false, "kinetic_energy": "O 85%", "motion": "bends SiO₄ groups"}, {"frequency_cm-1": 425, "symmetry": "Bu (⊥ b)", "relative_intensity": 14, "raman_active": false, "kinetic_energy": "O 91%", "motion": "bends SiO₄ groups"}, {"frequency_cm-1": 429, "symmetry": "Au (∥ b)", "relative_intensity": 11, "raman_active": false, "kinetic_energy": "O 89%", "motion": "stretches La–O"}, {"frequency_cm-1": 445, "symmetry": "Bg", "relative_intensity": null, "raman_active": true, "kinetic_energy": "O 97%", "motion": "stretches La–O"}, {"frequency_cm-1": 450, "symmetry": "Bu (⊥ b)", "relative_intensity": 26, "raman_active": false, "kinetic_energy": "O 93%", "motion": "stretches La–O"}, {"frequency_cm-1": 457, "symmetry": "Ag", "relative_intensity": null, "raman_active": true, "kinetic_energy": "O 92%", "motion": "stretches La–O"}, {"frequency_cm-1": 492, "symmetry": "Ag", "relative_intensity": null, "raman_active": true, "kinetic_energy": "O 72%, Si 27%", "motion": "bends SiO₄ groups"}, {"frequency_cm-1": 493, "symmetry": "Bu (⊥ b)", "relative_intensity": 17, "raman_active": false, "kinetic_energy": "O 74%, Si 26%", "motion": "bends SiO₄ groups"}, {"frequency_cm-1": 504, "symmetry": "Au (∥ b)", "relative_intensity": 2, "raman_active": false, "kinetic_energy": "O 74%, Si 24%", "motion": "bends SiO₄ groups"}, {"frequency_cm-1": 504, "symmetry": "Bu (⊥ b)", "relative_intensity": 6, "raman_active": false, "kinetic_energy": "O 75%, Si 23%", "motion": "bends SiO₄ groups"}, {"frequency_cm-1": 507, "symmetry": "Bg", "relative_intensity": null, "raman_active": true, "kinetic_energy": "O 73%, Si 27%", "motion": "bends SiO₄ groups"}, {"frequency_cm-1": 514, "symmetry": "Bg", "relative_intensity": null, "raman_active": true, "kinetic_energy": "O 73%, Si 26%", "motion": "bends SiO₄ groups"}, {"frequency_cm-1": 523, "symmetry": "Ag", "relative_intensity": null, "raman_active": true, "kinetic_energy": "O 76%, Si 23%", "motion": "bends SiO₄ groups"}, {"frequency_cm-1": 526, "symmetry": "Au (∥ b)", "relative_intensity": 8, "raman_active": false, "kinetic_energy": "O 81%, Si 17%", "motion": "bends SiO₄ groups"}, {"frequency_cm-1": 528, "symmetry": "Bu (⊥ b)", "relative_intensity": 11, "raman_active": false, "kinetic_energy": "O 74%, Si 25%", "motion": "bends SiO₄ groups"}, {"frequency_cm-1": 538, "symmetry": "Ag", "relative_intensity": null, "raman_active": true, "kinetic_energy": "O 79%, Si 20%", "motion": "bends SiO₄ groups"}, {"frequency_cm-1": 540, "symmetry": "Bg", "relative_intensity": null, "raman_active": true, "kinetic_energy": "O 85%", "motion": "bends SiO₄ groups"}, {"frequency_cm-1": 542, "symmetry": "Au (∥ b)", "relative_intensity": 5, "raman_active": false, "kinetic_energy": "O 79%, Si 19%", "motion": "bends SiO₄ groups"}, {"frequency_cm-1": 841, "symmetry": "Bu (⊥ b)", "relative_intensity": 7, "raman_active": false, "kinetic_energy": "O 91%", "motion": "stretches Si–O"}, {"frequency_cm-1": 848, "symmetry": "Bg", "relative_intensity": null, "raman_active": true, "kinetic_energy": "O 99%", "motion": "stretches Si–O symmetrically"}, {"frequency_cm-1": 849, "symmetry": "Au (∥ b)", "relative_intensity": 6, "raman_active": false, "kinetic_energy": "O 91%", "motion": "stretches Si–O"}, {"frequency_cm-1": 850, "symmetry": "Bu (⊥ b)", "relative_intensity": 61, "raman_active": false, "kinetic_energy": "O 63%, Si 37%", "motion": "stretches Si–O antisymmetrically"}, {"frequency_cm-1": 852, "symmetry": "Ag", "relative_intensity": null, "raman_active": true, "kinetic_energy": "O 96%", "motion": "stretches Si–O symmetrically"}, {"frequency_cm-1": 863, "symmetry": "Au (∥ b)", "relative_intensity": 17, "raman_active": false, "kinetic_energy": "O 65%, Si 35%", "motion": "stretches Si–O antisymmetrically"}, {"frequency_cm-1": 868, "symmetry": "Bg", "relative_intensity": null, "raman_active": true, "kinetic_energy": "O 57%, Si 43%", "motion": "stretches Si–O antisymmetrically"}, {"frequency_cm-1": 869, "symmetry": "Ag", "relative_intensity": null, "raman_active": true, "kinetic_energy": "O 59%, Si 41%", "motion": "stretches Si–O antisymmetrically"}, {"frequency_cm-1": 877, "symmetry": "Bu (⊥ b)", "relative_intensity": 24, "raman_active": false, "kinetic_energy": "O 57%, Si 43%", "motion": "stretches Si–O antisymmetrically"}, {"frequency_cm-1": 889, "symmetry": "Au (∥ b)", "relative_intensity": 68, "raman_active": false, "kinetic_energy": "O 56%, Si 44%", "motion": "stretches Si–O antisymmetrically"}, {"frequency_cm-1": 889, "symmetry": "Ag", "relative_intensity": null, "raman_active": true, "kinetic_energy": "O 56%, Si 44%", "motion": "stretches Si–O antisymmetrically"}, {"frequency_cm-1": 915, "symmetry": "Bg", "relative_intensity": null, "raman_active": true, "kinetic_energy": "O 56%, Si 44%", "motion": "stretches Si–O antisymmetrically"}, {"frequency_cm-1": 926, "symmetry": "Ag", "relative_intensity": null, "raman_active": true, "kinetic_energy": "O 57%, Si 43%", "motion": "stretches Si–O antisymmetrically"}, {"frequency_cm-1": 936, "symmetry": "Au (∥ b)", "relative_intensity": 0, "raman_active": false, "kinetic_energy": "O 57%, Si 43%", "motion": "stretches Si–O antisymmetrically"}, {"frequency_cm-1": 944, "symmetry": "Bu (⊥ b)", "relative_intensity": 100, "raman_active": false, "kinetic_energy": "O 58%, Si 42%", "motion": "stretches Si–O antisymmetrically"}, {"frequency_cm-1": 959, "symmetry": "Bg", "relative_intensity": null, "raman_active": true, "kinetic_energy": "O 59%, Si 41%", "motion": "stretches Si–O antisymmetrically"}]}, "structure": {"cell": {"a": 14.846, "b": 7.052, "c": 11.072, "beta": 121.6}, "sites": [["La", "8f", 0.0369, 0.2495, 0.4628], ["La", "8f", 0.1461, 0.1235, 0.8313], ["Si", "8f", 0.1787, 0.4153, 0.3126], ["O", "8f", 0.0167, 0.0891, 0.8947], ["O", "8f", 0.0964, 0.5143, 0.1589], ["O", "8f", 0.118, 0.2203, 0.3124], ["O", "8f", 0.1913, 0.4448, 0.9386], ["O", "8f", 0.2067, 0.13, 0.6649]], "relaxed_in": "r²SCAN", "starting_structure": "a calculated one from the Alexandria database"}, "ground_state": {"method": "r²SCAN", "program": "dft", "energy_above_hull_meV_per_atom": 23, "magnetic_order": "none"}, "notes_on_the_results": {"notes": ["The Born charges, as means over directions and each element's atoms, are 4.02 for La, 3.25 for Si and −2.26 for O. A line's dipole needn't follow from the mean Born charges, since their principal values run from −3.22 to −1.23 for O.", "The remaining notes are on the crystal's structure and ground state.", "The crystal lies 23 meV per atom above another structure of this formula, one from the Materials Project in space group P2_1/c."]}, "run_times": {"this_property": ["r²SCAN DFPT Γ-point phonons, permittivity and Born charges with their ground state (32 atoms, 24 k-points, further k-points of its own for the field's response): 1.7 min on 16 vCPUs (AMD EPYC)."]}}